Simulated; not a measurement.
{"formula": "In7Sn4Bi", "space_group": "C2/m", "property": "relaxed structure and formation energy", "method": {"name": "r²SCAN", "program": "dft", "known_error": "On alloys and other crystals with few anions or none in our tests, it missed measured formation enthalpies by 0.05 eV per atom and volumes by 1.5% on average. Its competing phases and elements may have used any of our builds. Put on one zero, their energies agreed within 0.13 meV per atom in nine of ten, but about one magnetic run in fifty ended in another state."}, "notes": ["A learned potential took the relaxation's first steps, and DFT finished it. No distortion of lower symmetry was looked for, except any that an order of spins or orbitals brings, so the crystal may be unstable against one.", "The hull is built from a list of measured and predicted phases of these elements, in the same method. Most of those were relaxed by a learned potential and then loosely by DFT, which in a few left the potential's cell as it was.", "Without spin–orbit coupling, which lowers free atoms of Tl, Pb, Bi and Po, the cohesive energy is too high.", "The states at the Fermi level are averaged over about 0.1 eV.", "A label such as In1 counts that element's sites, in the structure's order.", "The formation energy is relative to tetragonal In, grey Sn and rhombohedral Bi.", "Our list of phases has no other structure of this formula, so none was compared.", "r²SCAN puts grey tin, the reference for Sn, about 0.1 eV per atom too far below white tin, the metal (against the real difference in Mehl et al., arXiv:2010.07168). So a metal's formation energy can be about 0.1 eV too high for each Sn atom, as our fit to measured intermetallics also finds, with a wide scatter. That changes its energy above the hull only where elemental Sn is a competing phase."], "values": {"formation_energy_eV_per_atom": 0.039, "energy_above_hull_meV_per_atom": 63, "cohesive_energy_eV_per_atom": 2.64, "band_gap_eV": 0.0, "states_at_fermi_level_per_eV_per_atom": 0.46, "unenhanced_sommerfeld_coefficient_mJ_per_K2_per_mol_of_atoms": 1.08, "density_g_per_cm3": 7.48, "volume_Å3_per_atom": 27.52, "magnetic_order": "none", "formation_energy_with_spin_orbit_eV_per_atom": 0.037, "band_gap_with_spin_orbit_eV": 0.0, "states_at_fermi_level_with_spin_orbit_per_eV_per_atom": 0.46, "dimensions_of_bonding": 3, "is_polar": false, "nearest_neighbours_Å": {"In–Bi": 3.03, "In–In": 3.03, "In–Sn": 3.03}, "neighbours": {"In1": "2 Bi at 3.03 Å, 2 In at 3.17 Å and 4 Sn at 3.23 Å", "In2": "5 In at 3.03 to 3.35 Å, 2 Sn at 3.17 and 3.22 Å and 1 Bi at 3.26 Å", "In3": "5 Sn at 3.03 to 3.23 Å, 2 In at 3.21 and 3.30 Å and 1 Bi at 3.33 Å", "In4": "4 Sn (2 at 3.03 and 2 at 3.24 Å), 3 In (1 at 3.17, 1 at 3.21 and 1 at 3.35 Å) and 1 Bi at 3.27 Å", "Sn1": "6 In (2 at 3.03, 2 at 3.17 and 2 at 3.23 Å) and 2 Sn at 3.23 and 3.26 Å", "Sn2": "7 In at 3.03 to 3.24 Å and 1 Sn at 3.23 Å", "Bi": "8 In at 3.03 to 3.33 Å [hexagonal bipyramid]"}, "lowest_mixture_of_other_formulas": [{"formula": "In", "space_group": "Cmce", "share_of_atoms": 0.5, "formation_energy_eV_per_atom": -0.019, "lies_below_the_elements_reference": true, "structure_is_by_analogy": true}, {"formula": "Sn", "share_of_atoms": 0.333}, {"formula": "InBi", "space_group": "F-43m", "share_of_atoms": 0.167, "formation_energy_eV_per_atom": -0.087, "structure_is_from": "the Materials Project"}], "energy_above_that_mixture_meV_per_atom": 63}, "structure": {"cell": {"a": 12.858, "b": 6.064, "c": 9.718, "beta": 119.35}, "sites": [["In", "2a", 0, 0, 0], ["In", "4i", 0.2453, 0, 0.997], ["In", "4i", 0.246, 0, 0.6583], ["In", "4i", 0.4969, 0, 0.6612], ["Sn", "4i", 0.0036, 0, 0.67], ["Sn", "4i", 0.2479, 0, 0.3299], ["Bi", "2b", 0, 0.5, 0]], "relaxed_in": "r²SCAN", "before_relaxation": {"source": "a calculated one from the Alexandria database", "space_group": "C2/m", "cell": {"a": 12.961, "b": 6.156, "c": 9.844, "beta": 120.3}, "sites": [["In", "2a", 0, 0, 0], ["In", "4i", 0.2457, 0, 0.9999], ["In", "4i", 0.2472, 0, 0.6616], ["In", "4i", 0.4979, 0, 0.6627], ["Sn", "4i", 0.0051, 0, 0.6708], ["Sn", "4i", 0.2475, 0, 0.3318], ["Bi", "2b", 0, 0.5, 0]]}}, "notes_on_the_results": {"notes": ["The values with spin–orbit coupling rest on a further run, with no atom moved. All the others leave it out. The coupling's change in the states at the Fermi level is only rough, above all near a band's edge, since its tetrahedra aren't corrected for the bands' curvature.", "The InBi in the mixture lies 63 meV per atom below a measured form, which is in space group P4/nmm (COD 9008957).", "No lower state came from starting with parallel or opposed spins."]}, "run_times": {"relaxation_and_ground_state": ["The learned potential PET-MAD, first guess at the structure, which DFT may not use (12 atoms): 13 s on 4 vCPUs (AMD EPYC).", "r²SCAN single point, 3 runs (12 atoms): from 15 s (100 k-points, light settings) to 16 s (120 k-points, light settings) on 4 vCPUs (AMD EPYC), summing to 47 s.", "r²SCAN single point, 8 runs: from 6 s (12 atoms, 100 k-points, spin-polarised, light settings) to 29 s (24 atoms, 60 k-points, spin-polarised, light settings) on 16 vCPUs, summing to 2.0 min.", "r²SCAN relaxation, 2 runs (12 atoms, 6 steps): 22 s (120 k-points) and 25 s (288 k-points) on 16 vCPUs (AMD EPYC).", "r²SCAN single point with band energies (12 atoms, 160 k-points, bands at 222 k-points): 20 s on 16 vCPUs (AMD EPYC).", "r²SCAN single point with density of states (12 atoms, 60 k-points, 480-point k-mesh for the density of states): 12 s on 16 vCPUs (AMD EPYC).", "r²SCAN+SOC single point with density of states (12 atoms, 60 k-points, 480-point k-mesh for the density of states): 34 s on 16 vCPUs (AMD EPYC).", "Together these used 67 vCPU-minutes."]}}